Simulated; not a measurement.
{"material": "amorphous Mg₅₀Si₅₀ oxynitride with 36% N", "family": "silicate, aluminate and oxynitride glasses", "design": {"Al": 0, "Mg": 50, "Sr": 0, "La": 0, "Y": 0, "Sc": 0, "Ta": 0, "Ti": 0, "nitrogen": 36}, "nominal_atomic_percent": {"Mg": 22.02, "Si": 22.02, "O": 35.82, "N": 20.15}, "method": "A learned potential (a NEP fitted to r²SCAN) cooled 16 melts of about 402 atoms from 4008 K at 7 K/ps in LAMMPS. Anions were kept from pairing in the melts, and any percentage of N in the name is of the anions. The densities and neighbours are the potential's, at 300 K, over the 16 that stayed amorphous. The mean coordination counts the anions around a cation, which lie within 2.7 Å of Mg and 2.1 Å of Si, or 0.1 Å more for nitrogen. The neighbours are counted in the same way. The rest are means over small cells, which the potential quenched faster. r²SCAN in the DFT code relaxed the atoms without spin, in a cell whose volume the potential had set, and HSE06 was run on the result. A gap lies between a cell's highest filled and lowest empty levels at Γ, so tail and defect states count. The formation energy is from the elements' crystals and O₂ and N₂ molecules, with no correction. The quench is many orders of magnitude faster than any real melt's, and the glass has no hydrogen or pores, so a deposited film may be denser or lighter. This composition may crystallise, unmix or lose nitrogen when it is really melted.", "check_against_measurements": {"summary": "This method's density was compared with 56 measurements on bulk silicate, aluminate and oxynitride glasses, of which 23 were new after the potential's last refit. It was 4% low on average and 11% low at worst, in the only glass with Ta, and a change between two glasses was off by 3.7% (root mean square). Only one glass had Ti, and every one with nitrogen also had Mg, Sr, Sc, Y or La. The number density is the same quantity over the known mean mass, so it has the same errors. No deposited film was compared, and nor was any gap, formation energy or coordination number.", "properties": {"density": {"bar": "met", "least_change_taken_as_resolved": "8%"}, "number density": {"bar": "met", "least_change_taken_as_resolved": "8%"}}}, "density_g_per_cm3": {"mean": 2.807, "standard_error": 0.006}, "atoms_per_nm3": {"mean": 84.157, "standard_error": 0.172}, "mean_coordination": {"mean": 4.393, "standard_error": 0.011}, "formation_energy_ev_per_atom": {"mean": -2.225, "standard_error": 0.005}, "r2scan_gap_ev": {"mean": 3.182, "standard_error": 0.061}, "hse06_gap_ev": {"mean": 4.053, "standard_error": 0.063}, "each_glass_density_g_per_cm3": [2.807, 2.782, 2.809, 2.823, 2.789, 2.792, 2.835, 2.804, 2.796, 2.837, 2.836, 2.788, 2.8, 2.76, 2.84, 2.814], "neighbours": {"Mg": {"O": {"number": 3.377, "distance_angstrom": 2.099}, "N": {"number": 1.409, "distance_angstrom": 2.207}}, "Si": {"O": {"number": 1.998, "distance_angstrom": 1.657}, "N": {"number": 2.002, "distance_angstrom": 1.726}}}, "small_cells": {"asked": 6, "relaxed": 6, "with_hse06": 6, "whose_relaxation_ended_early": 0, "with_crystalline_order": 0}, "run_times": ["a learned potential's quench at 7 K/ps in LAMMPS, 4 melts to a run, 4 runs (400 to 404 atoms): 5,325 to 5,374 s each on 4 vCPUs (AMD EPYC, Intel Xeon).", "a learned potential's quench of 6 small cells in LAMMPS (80 atoms): 237 s on 4 vCPUs (Intel Xeon).", "r²SCAN relaxation, 6 runs (79 to 80 atoms): 25 to 41 s each on 16 vCPUs (AMD EPYC, Intel Xeon).", "r²SCAN single point, 6 runs (79 to 80 atoms): 6 to 15 s each on 16 vCPUs (AMD EPYC, Intel Xeon).", "HSE06 single point, 6 runs (79 to 80 atoms): 14 to 33 s each on 16 vCPUs (AMD EPYC, Intel Xeon)."]}